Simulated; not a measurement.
{"formula": "SrCoNiSi2", "space_group": "I-4m2", "property": "magnetic ground state among collinear orders", "method": {"name": "r²SCAN", "program": "dft", "known_error": "On metals of V to Ni other than oxides and halides in our tests, it told rightly whether a magnet has a net moment or is an antiferromagnet in 82 of 96, made strong magnets' net moments 14% too large on average, and gave moments to 13 of 22 that have no magnetic order. Its competing phases and elements may have used any of our builds. Put on one zero, their energies agreed within 0.13 meV per atom in nine of ten, but about one magnetic run in fifty ended in another state."}, "notes": ["The moments are spins alone, and a site's is that within a sphere whose radius is about 0.4 of its atom's shortest bond.", "r²SCAN puts the magnetic metals Cr, Fe and Co too low in energy beside many of their compounds, so one that has been made can seem unstable, most of all where that element is among its competing phases.", "Plain r²SCAN's moments in the antiferromagnetic metals that we tested were about right where the measured ones are large, but 1 to 2 μB too high where those are about 2 μB or less. Plain r²SCAN also gives moments, small or large, to many metals that have no magnetic order."], "caution": "Some of these results are doubtful; see the notes after them.", "values": {"magnetic_order": "antiferromagnetic", "kind_of_order_is_decided_in_this_method": true, "net_moment_μB_per_formula_unit": 0.0, "site_moments_μB": {"Co": [0.99, -0.99], "Ni": [0.23, -0.23]}, "list_of_orders": [{"order": "the ground state's order (spins opposed in none of the Co–Co pairs at 4.01 Å and all at 5.91 Å)", "energy_meV_per_magnetic_atom": -2.8}, {"order": "spins opposed in none of the Co–Co pairs at 4.01 Å and half at 5.91 Å", "energy_meV_per_magnetic_atom": -1.3}, {"order": "parallel spins", "energy_meV_per_magnetic_atom": 0}, {"order": "spins opposed in all of the Co–Co pairs at 4.01 Å and half at 5.91 Å", "energy_meV_per_magnetic_atom": 6.0}]}, "structure": {"cell": {"a": 4.015, "c": 10.377}, "sites": [["Sr", "2a", 0, 0, 0], ["Co", "2c", 0, 0.5, 0.25], ["Ni", "2d", 0, 0.5, 0.75], ["Si", "4e", 0, 0, 0.3545]], "relaxed_in": "r²SCAN", "starting_structure": "a calculated one from the Alexandria database"}, "ground_state": {"method": "r²SCAN", "program": "dft", "energy_above_hull_meV_per_atom": 15}, "notes_on_the_results": {"notes": ["By their coarse meshes of k-points, the list's energies can be several meV off.", "Spins are parallel out to 5.68 Å, and opposed in all of the Co–Co pairs at 5.91 Å and in none at 8.03 Å. The spins form alternating (001) layers, 5.2 Å apart.", "This is the lowest state found from seven collinear starts. The list's distances and energies, per Co, are from rougher runs with fewer k-points, on the structure relaxed from parallel spins. With the full k-points, and relaxed only where that promised a gain, this state lies 4.3 meV per Co below parallel spins. Relaxing this order promised next to no gain, so its structure is the one to which the parallel start relaxed. The list leaves out further states, from +32 up."]}}